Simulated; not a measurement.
{"property": "capture of carriers at a defect's level", "host": "tetragonal SrTiO₃", "formula": "SrTiO3", "space_group": "I4/mcm", "defect": "Mo on a site of Ti", "symbol": "Mo_Ti", "level": "(+2/+1)", "series": ["Capture at the levels of Mo_Ti in tetragonal SrTiO₃", "Capture at the (+2/+1) level of Mo_Ti in tetragonal SrTiO₃, alone and with a neighbouring defect", "Capture at the (+2/+1) level of defects on a site of Ti in tetragonal SrTiO₃", "Capture at the (+2/+1) level of Mo on a cation's site, in several hosts"], "method": "Every value is calculated by DFT, and not measured, in our plane-wave PAW DFT code. Each is under its method's name: the screened hybrid HSE06; DD-r²SCAN, which is r²SCAN with a share of 1/ε∞ = 0.177 of unscreened exact exchange; the middle-range hybrid HISS; or plain r²SCAN, whose gap is too narrow. The cell has 130 sites, on r²SCAN's lattice, with one mean-value k-point and smooth cutoffs centred on 510 eV (HSE06 and HISS) and 540 eV (DD-r²SCAN and r²SCAN). Each charge's start came from a search of many sites, shapes and spins in r²SCAN and HSE06. HSE06 relaxed those starts. To find two states that a downhill path joins, one charge's structure is then given the other charge and relaxed. Each method relaxed both states at those spins, and followed each along the line through the minima, with closed shells kept unpolarised. Lower electronic states were searched for at both minima's structures, and not at the other points. The points take a looser SCF tolerance than the default, which moved a test's energy by under 0.2 meV. Where the carrier leaves its orbital on the defect, the difference of the two curves is extended as a straight line. Levels have Kumagai and Oba's correction (Phys. Rev. B 89, 195205), and count from that method's own band edges. The ions beyond the cell are added, as a second vibration that a point charge displaces, to the relaxation energies, Huang–Rhys factors, light, barriers and cross-sections. Cross-sections follow Alkauskas, Yan and Van de Walle (Phys. Rev. B 90, 075202), on each method's anharmonic curves. All take HSE06's electron–phonon coupling with the bands within 26 meV of the edge, uncorrected for the cell's charge, and a point charge's Sommerfeld factor at HSE06's harmonic mean mass. That analysis is by our own code. There is no spin–orbit coupling, dispersion term, vibrational entropy or narrowing of the gap by vibrations.", "lab_check": {"result": "This kind missed most of the marks that were set before it was compared with measurements. Only its levels passed. The figures are HSE06's, mostly for Si, Ge and GaN, and no gate oxide or silicon nitride was checked.", "levels": "Passed in HSE06 and DD-r²SCAN, and missed in the other two. 55 of 57 were found, and missed by 0.13 eV on average (10% of the gap), and by up to 0.67. DD-r²SCAN's missed by 0.13, HISS's by 0.18 and r²SCAN's by 0.28. Differences within a host missed by 0.14 eV, which is 90% of their mean size, though those over 0.2 eV had the right sign in 93% of pairs. The only three in oxides (Ga₂O₃ and ZnO) were all about 0.4 eV too shallow (34 to 71% of their depth). HSE06's gaps of GaN and AlN are 8% too narrow, and the other hybrids' 5 to 16% too wide. Oxides' gaps may be further off.", "relaxation_energies": "Missed. 20 were too large by 0.17 eV on average (53% of the measured mean), as an offset and not a factor, and the other hybrids' were larger still. In GaN about 0.07 eV of that comes from how the measured ones are defined. Changes within a host were good to 28%, and those over 0.1 eV had the right sign in 96% of pairs. Ten phonon energies were 37% too low, largely as they leave out the ions beyond the cell.", "light": "Missed. All 16 energies were too low, by 0.45 eV on average (17%; DD-r²SCAN's missed by 12% and HISS's by 11%) and by up to 1.3 in ZnO, though changes over 0.2 eV within a host all had the right sign. Ten widths in GaN were within 11% on average, but their order was unreliable.", "cross_sections": "Missed badly. 30 of 44 got a value. The 16 that release under three times their relaxation energy were off by a median factor of 10, and by up to 10⁵. The other 14 were off by a median factor of about 6,000, and by up to 10¹⁰ or more, nearly all too low, as were all 7 at attractive centres.", "barriers": "Missed. The cross-sections' own had a value for only 11, which missed by 0.02 eV on average, or as much as their size. Of the 16 classical barriers on the curves, 8 were under 0.1 eV, and the rest were 0.12 to 2.3 eV. So a high barrier or a small cross-section here doesn't show that the real capture is slow."}, "known_error": "A random sample, of 69 levels of 25 defects, was repeated in HSE06 in a cell about twice as large, at one k-point. In gaps over 2 eV the levels moved by 0.3% of the gap on average, the relaxation energies by 1.5% of their mean and the barriers by 5% of theirs. In narrower gaps those were 1.3%, 7% and 27%, the last mostly in a few cases. Cross-sections typically moved under twofold, but at worst by over 10⁵ (in Ge). By the later, fuller set of those repeats, about one in nine distances between the minima, and one in seven Huang–Rhys factors, moved by 10% or more. Searching 26 crossings in all coordinates changed their barriers by about 20% of their mean, and lowered 5 by over 0.1 eV. In a small cell, VASP's HSE06 repeated 172 sums of the two relaxation energies to 0.3% of their mean in the wider gaps, and to 0.5% in the narrower. In one more it ended in another electronic state, and was 55% higher. A barrier that rests on an extended curve is rough. Searching 47 defects again, with three times the random moves, found a state that was over 0.1 eV lower at 5 of their 154 stable charges (3%), all in oxides.", "definitions": "Q is the mass-weighted distance along the straight line from the higher charge's minimum (x = 0) to the lower's (x = 1). A charge's relaxation energy is its energy at the other's structure above its own minimum. Its phonon energy is from the cell's curvature along Q about that minimum, and its Huang–Rhys factor counts the phonons in its relaxation. A barrier on the curves is the least classical energy at which the two states meet, with the carrier at its band's edge. Tunnelling or a crossing off the line can make a real activation energy far lower, and a repulsive centre's field adds to it. Marcus's is (released − λ)²/4λ, for the mean relaxation energy λ, where the two are within twofold. A capture is inverted if it releases more than the final charge's relaxation energy. Light's energies are vertical ones, between the level and that band's edge. They're given where they lie in the gap and both charges keep the carrier on the defect, and don't show that it glows. A width is at half height, for a Gaussian. It takes one vibration along the line for all those in the cell, and so is narrower than they would give wherever soft and stiff ones both take part. A cross-section is for direct capture by many phonons alone, into one final structure, and is the coefficient over √(3kT/m), with the density-of-states mass. It leaves out capture through excited or hydrogen-like states, other vibrations, Auger capture and light, so a real one can be far larger. The carrier is taken to be in its band, though many oxides trap holes by themselves. A host's atom between the sites, with an empty site beside it, has sometimes just swung aside by about 1 Å, with its bonds whole. A small v is a vacancy.", "notes_with_values_in_HSE06_unless_they_name_another_method": ["This host has a very soft polar vibration, so its values depend more than most on the cell and the lattice.", "Some of these results are doubtful; see the notes after them."], "band_gap_eV": {"HSE06": 3.35, "DD-r²SCAN": 3.75, "HISS": 4.06, "r²SCAN": 2.3}, "level_above_valence_band_eV": {"HSE06": 2.53, "DD-r²SCAN": 2.67, "HISS": 2.71, "r²SCAN": 2.02}, "distance_between_the_minima_u½Å": {"HSE06": 1.7, "DD-r²SCAN": 2.13, "HISS": 1.63, "r²SCAN": 1.5}, "longest_move_of_an_atom_Å": {"HSE06": 0.09, "DD-r²SCAN": 0.1, "HISS": 0.09, "r²SCAN": 0.07}, "part_of_each_relaxation_energy_from_ions_beyond_the_cell_eV": 0.31, "states": [{"charge": 2, "net_spin_μB": 0, "structure_in_HSE06": "One Mo lies on a 6-fold site of Ti, with 6 O at 1.87 to 1.93 Å.", "relaxation_energy_eV": {"HSE06": 0.99, "DD-r²SCAN": 0.99, "HISS": 1.1, "r²SCAN": 0.79}, "phonon_energy_meV": {"HSE06": 44, "DD-r²SCAN": 35, "HISS": 50, "r²SCAN": 42}, "Huang_Rhys_factor": {"HSE06": 19.0, "DD-r²SCAN": 23.0, "HISS": 19.0, "r²SCAN": 15.0}}, {"charge": 1, "net_spin_μB": 1, "structure_in_HSE06": "One Mo lies on a 6-fold site of Ti, with 6 O at 1.86 to 2.02 Å.", "relaxation_is_a_rough_one_from_an_extended_curve_in": "r²SCAN", "relaxation_energy_eV": {"HSE06": 0.93, "DD-r²SCAN": 0.94, "HISS": 1.1, "r²SCAN": 0.63}, "phonon_energy_meV": {"HSE06": 46, "DD-r²SCAN": 37, "HISS": 52, "r²SCAN": 40}, "Huang_Rhys_factor": {"HSE06": 17.0, "DD-r²SCAN": 21.0, "HISS": 19.0, "r²SCAN": 11.0}}], "electron_capture": {"reaction": "Mo_Ti(+2) + e⁻ → Mo_Ti(+1)", "centre": "attractive", "energy_released_eV": {"HSE06": 0.83, "DD-r²SCAN": 1.08, "HISS": 1.35, "r²SCAN": 0.28}, "barrier_rests_on_an_extended_curve_in": "HSE06, DD-r²SCAN, HISS and r²SCAN", "barrier_on_the_curves_eV": {"HSE06": 0.01, "DD-r²SCAN": 0.0, "HISS": 0.01, "r²SCAN": 0.06}, "Marcus's_barrier_eV": {"HSE06": 0.0, "DD-r²SCAN": 0.0, "HISS": 0.01, "r²SCAN": 0.06}, "emitted_light_eV": {"DD-r²SCAN": 0.14, "HISS": 0.25}, "absorbed_light_that_frees_the_carrier_eV": {"HSE06": 1.82, "DD-r²SCAN": 2.07, "HISS": 2.44, "r²SCAN": 1.07}, "direct_multiphonon_cross_section_at_300_K_cm²": {"HSE06": 1.8e-14, "DD-r²SCAN": 3.6e-14, "HISS": 1.5e-14, "r²SCAN": 3.6e-15}, "its_range_among_the_hybrids_in_decades": 0.4, "in_HSE06": {"coupling_eV_per_u½Å": 0.053, "coupling_taken_at": "Mo_Ti(+1)", "Sommerfeld_factor_at_300_K": 1.4, "coefficient_at_300_K_cm³_per_s": 2.1e-07, "cross_section_cm²": {"150 K": 3.3e-14, "450 K": 1.3e-14}, "its_activation_energy_near_300_K_eV": -0.02}}, "hole_capture": {"reaction": "Mo_Ti(+1) + h⁺ → Mo_Ti(+2)", "centre": "repulsive", "energy_released_eV": {"HSE06": 2.53, "DD-r²SCAN": 2.67, "HISS": 2.71, "r²SCAN": 2.02}, "Marcus's_barrier_eV": {"HSE06": 0.64, "DD-r²SCAN": 0.75, "HISS": 0.59, "r²SCAN": 0.6}, "emitted_light_eV": {"HSE06": 1.54, "DD-r²SCAN": 1.68, "HISS": 1.61, "r²SCAN": 1.23}, "its_width_at_0_K_eV": {"HSE06": 0.57, "DD-r²SCAN": 0.54, "HISS": 0.61, "r²SCAN": 0.53}, "absorbed_light_that_frees_the_carrier_eV": {"DD-r²SCAN": 3.61, "HISS": 3.81}, "doubts_on_the_cross_section": "With the coupling at Mo_Ti(+2) instead, HSE06 gives 3.6e-20 cm², though that coupling may be another orbital's.", "direct_multiphonon_cross_section_at_300_K_cm²": {"HSE06": 4.6e-22, "DD-r²SCAN": 4.9e-23, "HISS": 4.3e-22, "r²SCAN": 9.5e-21}, "its_range_among_the_hybrids_in_decades": 1.0, "in_HSE06": {"coupling_eV_per_u½Å": 0.0076, "coupling_taken_at": "Mo_Ti(+1)", "Sommerfeld_factor_at_300_K": 0.77, "coefficient_at_300_K_cm³_per_s": 3e-15, "cross_section_cm²": {"150 K": 1.5e-22, "450 K": 2e-21}, "its_activation_energy_near_300_K_eV": 0.08}}, "agreement_between_methods": {"the_level_lies": {"in the gap's upper half": "HSE06, DD-r²SCAN, HISS and r²SCAN"}, "the_lower_barrier_on_the_curves_is": {"the electron's": "HSE06, DD-r²SCAN, HISS and r²SCAN"}, "the_electron's_capture_is": {"not inverted": "HSE06 and r²SCAN", "inverted": "DD-r²SCAN and HISS"}, "the_hole's_capture_is": {"inverted": "HSE06, DD-r²SCAN, HISS and r²SCAN"}, "range_of_λ_among_the_hybrids_as_percent_of_its_mean": 14}, "atoms_in_HSE06": {"orbital_that_takes_the_carrier": "By Löwdin's projections at x = 0.5 and one k-point, which can make like atoms differ, it has 56% on Mo1 (mostly d), 7% on O1 (mostly p), 7% on O3 (mostly p) and 5% on O4 (mostly p), and 2% on the half of the atoms that is furthest from the defect.", "bonds_and_near_distances_that_change_most_Å_from_+2_to_+1": ["O6–Ti2 2.055 → 1.906", "Ti1–O4 2.072 → 1.927", "Ti3–O3 2.121 → 1.989", "Ti4–O1 2.145 → 2.015", "O6–Mo1 1.928 → 2.019", "O4–Mo1 1.910 → 1.999"], "columns": "atom | place at x = 0, in Å from the defect's middle | move to x = 1, in Å | moments at x = 0 and 1, in μB | Bader charges likewise", "nearest_atoms": ["Mo1 | 0.00 0.00 0.00 | 0.00 -0.01 -0.01 | 0.00 0.70 | 2.96 2.68", "O1 | -0.02 0.06 -1.87 | 0.01 0.01 -0.09 | 0.00 0.06 | -1.25 -1.31", "O2 | 1.36 1.29 0.09 | -0.01 -0.01 0.02 | 0.00 -0.01 | -1.25 -1.27", "O3 | 1.26 -1.39 -0.02 | 0.06 -0.06 -0.02 | 0.00 0.05 | -1.26 -1.31", "O4 | -1.32 1.37 0.07 | -0.05 0.07 -0.01 | 0.00 0.04 | -1.28 -1.32", "O5 | -1.41 -1.30 -0.02 | 0.01 0.03 0.00 | 0.00 -0.01 | -1.29 -1.28", "O6 | -0.03 -0.07 1.93 | 0.01 -0.02 0.08 | 0.00 0.04 | -1.29 -1.32", "Sr1 | -2.77 0.00 1.96 | -0.01 0.01 -0.01 | 0.00 0.00 | 1.65 1.64", "Sr2 | 0.01 2.80 1.96 | -0.01 -0.01 0.00 | 0.00 0.00 | 1.65 1.64", "Sr3 | 0.02 -2.80 1.96 | 0.01 0.00 -0.02 | 0.00 0.00 | 1.65 1.64", "Sr4 | -2.77 0.00 -2.01 | 0.01 0.01 0.00 | 0.00 0.00 | 1.65 1.64", "Sr5 | 2.82 -0.01 1.97 | 0.00 -0.01 -0.02 | 0.00 0.00 | 1.65 1.64", "Sr6 | 0.02 -2.80 -2.00 | 0.01 0.02 0.00 | 0.00 0.00 | 1.65 1.64", "Sr7 | 0.02 2.81 -2.01 | 0.00 -0.02 0.01 | 0.00 0.00 | 1.65 1.64", "Ti1 | -2.79 2.83 -0.06 | 0.05 -0.04 0.01 | 0.00 0.02 | 2.41 2.41", "Ti2 | 0.03 -0.01 3.98 | -0.01 -0.02 -0.07 | 0.00 0.02 | 2.42 2.42", "Ti3 | 2.85 -2.80 -0.01 | -0.04 0.03 -0.03 | 0.00 0.01 | 2.40 2.41", "Ti4 | 0.05 0.01 -4.01 | 0.01 0.00 0.04 | 0.00 0.01 | 2.40 2.40"]}, "curves_in_HSE06": {"columns": "x | Q in u½Å | the cell's energy in eV above its own minimum, of Mo_Ti(+2) | of Mo_Ti(+1). Brackets mark a point that the curve leaves out, as one charge's electrons are changing their state there or before it, and a dash one that wasn't obtained.", "points": ["-1.82 | -3.10 | 2.629 | –", "-1.38 | -2.34 | 1.423 | –", "-0.92 | -1.57 | 0.615 | (1.634)", "-0.46 | -0.77 | 0.144 | (1.064)", "0.00 | 0.00 | 0.000 | (0.621)", "0.25 | 0.43 | 0.042 | 0.379", "0.50 | 0.85 | 0.168 | 0.173", "0.75 | 1.28 | 0.379 | 0.044", "1.00 | 1.70 | 0.678 | 0.000", "1.45 | 2.46 | 1.447 | 0.155", "1.87 | 3.18 | 2.494 | 0.624", "2.27 | 3.87 | 3.833 | 1.429", "2.67 | 4.54 | 5.518 | 2.636"]}, "host_crystal": {"primitive_cell_Å": ["-5.5178 0.0000 0.0000", "0.0000 -5.5178 0.0000", "2.7589 2.7589 3.9129"], "supercell_matrix": [[-2, 1, 0], [-1, -1, 1], [2, 1, 3]], "nearest_image_Å": 12.3, "means_over_directions_in_r²SCAN": {"optical_permittivity": 5.65, "static_permittivity": 335.0, "mean_longitudinal_optical_phonon_meV": 91}, "masses_of_one_band_and_valley_in_HSE06": {"electron": {"density_of_states": 1.0, "harmonic_mean": 0.59}, "hole": {"density_of_states": 3.2, "harmonic_mean": 1.2}}}, "notes_on_the_results": {"notes_with_values_in_HSE06_unless_they_name_another_method": ["In HSE06, DD-r²SCAN and HISS the carrier changes its orbital on the defect between the minima. The curves keep to one orbital, so barriers beyond that change are less sure.", "In the search for starts, HSE06's perfect cell of this host gained energy by distorting, and a defect's two charges may take unequal parts of that gain."]}, "run_times": ["HSE06 relaxation and search for lower electronic states in our DFT code, 3 runs (130 atoms): 31 to 45 s each on one H100.", "HSE06 in our DFT code: both charges' relaxations, the points of both curves, and the searches for lower electronic states (130 atoms): 220 s on one H100.", "HSE06 relaxation of the perfect supercell, and band edges in the primitive cell, in our DFT code (130 atoms): 22 s on one H100.", "HSE06 electron–phonon couplings with the band edges in our DFT code (130 atoms): 123 s on one H100.", "DD-r²SCAN in our DFT code: both charges' relaxations, the points of both curves, and the searches for lower electronic states (130 atoms): 275 s on one H100.", "DD-r²SCAN relaxation of the perfect supercell, and band edges in the primitive cell, in our DFT code (130 atoms): 32 s on one H100.", "HISS in our DFT code: both charges' relaxations, the points of both curves, and the searches for lower electronic states (130 atoms): 348 s on one H100.", "HISS relaxation of the perfect supercell, and band edges in the primitive cell, in our DFT code (130 atoms): 38 s on one H100.", "r²SCAN in our DFT code: both charges' relaxations, the points of both curves, and the searches for lower electronic states (130 atoms): 755 s on 32 vCPUs (AMD EPYC 9755).", "r²SCAN relaxation of the perfect supercell, and band edges in the primitive cell, in our DFT code (130 atoms): 18 s on 32 vCPUs (Intel Xeon)."]}